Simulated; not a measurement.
{"formula": "MgF2", "space_group": "P4_2/mnm", "property": "point defect", "of": {"defect": "Sc on Mg's site"}, "method": {"name": "r²SCAN supercell at one k-point, searched from several starting structures in PBEsol, relaxed in VASP, given its energies by single points in our DFT code, corrected for its size, and set against HSE06's band edges, with VASP's changes of energy in a larger supercell of 192 atoms", "program": "VASP 6.6.1 for the supercells' structures, with our DFT code for their energies, our DFT code for the band edges and the permittivity, and pydefect 0.10.1 for the correction", "known_error": "Twenty donors' levels were 0.15 eV from measured ones on average, but the seven deeper than 0.1 eV were 0.4 off and the worst 1.4; formation energies were 0.5 eV off for Schottky and Frenkel pairs, nearly all in halides, and a like calculation of neutral oxygen vacancies was 0.8 eV off; those tests had no larger supercell. All those tests but the oxygen vacancies' had VASP's energies for the supercells, and not our DFT code's. The cells weren't relaxed again in our DFT code, which would usually change the energies only slightly. A capture's relaxation and emission peak are more sensitive to that."}, "notes": ["Charges from +1 to −1 were calculated, in a supercell of 78 atoms whose images lie 9.7 Å apart. There, at one mean-value k-point, away from Γ, VASP relaxed nine defect structures with PBEsol, and then, with r²SCAN, the best at each charge that the defect held. A relaxation stops, often at its first step in the second functional, once it is predicted to gain under 4 meV more in the first or 8 meV in the second, and that gain is counted. One that runs out of steps may have up to 50 meV left. The size correction (after Kumagai and Oba) uses a static permittivity of 4.6 to 5.4 by axis.", "Where Sc has a partly filled d or f shell, its levels are less sure, since r²SCAN misplaces such a shell.", "The remaining notes are on the crystal's structure and ground state.", "The gap of a halide in r²SCAN is typically 25 to 35% too narrow, by our tests."], "caution": "Some of these results are doubtful; see the notes after them.", "structure": {"cell": {"a": 4.622, "c": 3.046}, "sites": [["Mg", "2a", 0, 0, 0], ["F", "4f", 0.3029, 0.3029, 0]], "relaxed_in": "r²SCAN", "starting_structure": "a measured one from the Crystallography Open Database"}, "values": {"host_band_gap_eV": 9.47, "stable_charges": [1, 0], "transition_levels": [{"charges": "+1/0", "above_valence_band_eV": 7.75, "below_conduction_band_eV": 1.72}], "formation_energy_with_fermi_level_at_valence_band_top_eV": {"+1": -6.67, "0": 1.09}, "formation_energy_with_fermi_level_in_mid_gap_eV": -1.93, "growth_for_these_energies": {"favours_the_defect": "most", "chemical_potentials_from_elements_at_0_K_eV": {"Sc": 0.0, "Mg": -0.16}, "in_equilibrium_with": ["elemental Sc", "solid ScF₃ from the Materials Project"]}, "unpaired_electrons": {"+1": 0, "0": 1}, "capture_of_a_carrier": {"charge_before": 0, "captures": "hole", "zero_phonon_line_eV": 7.75, "relaxation_energy_eV": null, "mean_phonon_energy_meV": null, "huang_rhys_factor": null, "classical_barrier_to_nonradiative_capture_eV": null, "emission_peak_if_radiative_eV": null, "emission_width_at_300_K_eV": null}}, "ground_state": {"method": "r²SCAN", "program": "our DFT code", "energy_above_hull_meV_per_atom": 0, "magnetic_order": "none"}, "notes_on_the_results": {"notes": ["Aligned by the mean electrostatic potential, HSE06's valence-band top lies 1.12 eV below r²SCAN's, and its conduction-band bottom 0.31 eV above r²SCAN's, whose gap is 8.04 eV with the supercell's settings. Unless it is said below, a deep level stays put while those edges move, so its depth changes by that edge's shift.", "The formation energies and levels are from single points in our DFT code with r²SCAN, at the same k-point, on the structures that VASP relaxed: the perfect cell's and the defect's at charges of +1 and 0. The elements' energies are our DFT code's too, as the chemical potentials are. The structures, the spins, the orbitals that decide which states count, the changes in the larger supercell and the relaxation that follows a capture are VASP's. So are r²SCAN's own gap and band edges above, and the energy by which the perfect crystal traps a carrier, which therefore compares only roughly with the energies here. Any other structure's energy is VASP's, plus the two codes' difference at the nearest of those charges.", "With r²SCAN, VASP also relaxed the states that are stable or nearly so in a larger supercell, of 192 atoms whose images lie 13.1 Å apart, and corrected them likewise. That changed their energies by +0.03 eV at +1 and −0.02 eV at 0. The results include those changes, while the structures, the relaxation that follows a capture and any other state's energy are the first cell's. Counting from the valence-band top, the first cell alone gave (+1/0) at 7.80 eV.", "At a charge of +1, it has 6 F at 2.03 Å, where Mg had 6 F at 1.99 Å. At a charge of 0, with one unpaired electron and 95% of the atoms' spin on one Sc, it has 6 F at 2.09 to 2.19 Å, where Mg had 6 F at 1.99 Å.", "At a charge of 0 the defect can capture a hole from the valence-band top, which frees 7.75 eV. The energy that the atoms then give to phonons is too sensitive to the small forces that were left on the initial structure, so it isn't given, and nor is what follows from it. Any error in HSE06's gap passes into these energies. The hole is taken from its band's edge, though by this method it first traps itself in this crystal, by 1.42 eV, which would lower the zero-phonon line by as much.", "F₂ is taken as no richer than at 1000 K and 1 bar, and all else is at 0 K. With the Fermi level less than 6.67 eV above the valence-band top its energy is below zero, so it would form until it had pushed the Fermi level back.", "Only the nearest neighbours are listed, so longer bonds may be left out. HSE06 often makes so wide a gap too narrow, by a few tenths of an eV or, in the widest, by over 2 eV, so levels may lie further from one edge or both than is given, and one just inside the true gap may be missed. The edges' error also passes into the formation energies of charged states, and of those with a shallow or localised carrier."]}, "run_times": {"this_property": ["Our DFT code, r²SCAN single point, 4 runs: from 5 s (6 atoms, 128 k-points) to 72 s (78 atoms, 1 k-point, spin-polarised) on 4 vCPUs (Intel Xeon), summing to 2.1 min.", "Our DFT code, HSE06 single point with band energies (6 atoms, 108 k-points, bands at 3 k-points): 8 s on 16 vCPUs (Intel Xeon).", "Our DFT code, r²SCAN single point with band energies (6 atoms, 490 k-points, bands at 4 k-points): 4 s on 4 vCPUs (AMD EPYC 9R45).", "Our DFT code, r²SCAN DFPT Γ-point phonons, permittivity and Born charges with their ground state (6 atoms, 128 k-points, 128-point k-mesh for the density and further k-points of its own for the field's response): 30 s on 4 vCPUs (Intel Xeon).", "pydefect, finite-size charge corrections, 12 runs: 2 to 4 s each on 4 vCPUs (AMD EPYC), summing to 35 s.", "Its runs, timed or not, include those on the perfect crystal, and any on an element, but not those behind its hull of competing phases."]}}